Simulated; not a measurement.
{"formula": "V3Al", "space_group": "Pm-3n", "property": "core-level shift in X-ray photoemission", "of": {"line": "V 2p", "reference": "vanadium, in space group 229"}, "method": {"name": "r²SCAN without spin–orbit coupling, with a core electron lifted to the Fermi level on one atom in a supercell of 32 atoms, and the valence electrons relaxed (ΔSCF). Our own script subtracts the reference crystal's result", "program": "VASP 6.6.1", "known_error": "Our only tests on magnets were ten lines of Fe, Co, Ni, NiO, Co₃Sn₂S₂, CuBi₂O₄ and VN (to which r²SCAN gives moments), of which divalent Cu's lay 1.5 eV below the measured one, and the others from 0.7 below to 0.4 above, while in ionic oxides without moments most lines were about 1 eV too high."}, "notes": ["A positive shift is a higher binding energy than the reference's. The initial-state part is from the level's depth in the ground state, and the screening part is positive where the hole is screened less well than in the reference. Satellites, vibrations and surfaces are left out.", "The level's depth is from the crystal's own cell, and the screening part from two runs of the supercell with the same settings, with the hole and without. There the hole's atom is a species of its own, and the others may have softer PAW files.", "The reference was calculated at its measured structure.", "The remaining notes are on the crystal's structure and ground state.", "A real form can lie above another if it is made at high pressure or temperature. DFT can also misrank two forms, as r²SCAN puts rutile above anatase, and hcp Co above bcc.", "r²SCAN can give a metal moments that are too large, or that the real one lacks, and can choose the wrong order."], "caution": "The crystal's structure or ground state is in some doubt; see the notes after the results.", "values": {"binding_energy_from_the_fermi_level_eV": 511.87, "binding_energy_shift_eV": -0.23, "initial_state_part_eV": -0.06, "screening_part_eV": -0.17, "counted_from": "the Fermi level", "reference_counted_from": "the Fermi level"}, "structure": {"cell": {"a": 4.843}, "sites": [["V", "6c", 0.25, 0, 0.5], ["Al", "2a", 0, 0, 0]], "relaxed_in": "r²SCAN", "starting_structure": "a calculated one from the Materials Project"}, "ground_state": {"method": "r²SCAN", "program": "our DFT code", "energy_above_hull_meV_per_atom": 96, "magnetic_order": "antiferromagnetic"}, "notes_on_the_results": {"notes": ["The spins were started in the crystal's antiferromagnetic order. The reference, vanadium, is calculated with no moments allowed, so any shift includes what the moments themselves do. The calculated moment on V, if it is real, would split the line into a multiplet. That is left out, since the level is averaged over both spins, so a spectrum's tallest peak may lie elsewhere. The hole changes its atom's valence moment from 1.2 to 2.5 μB. A real line then has satellites, and this is the energy of its best screened part.", "The remaining notes are on the crystal's structure and ground state.", "The crystal lies 96 meV per atom above another structure of this formula, one from our own calculations in space group Fm-3m.", "In its magnetic order, a distortion strains the crystal by up to 0.9% and shifts atoms by up to 0.06 Å, which is averaged out in the structure that is given."]}, "run_times": {"this_property": ["VASP, r²SCAN ground state with its core levels, 2 runs: 14 s (1 atom, 25×25×25 k-mesh) and 8.3 min (8 atoms, 864 k-points, spin-polarised) on 16 vCPUs (AMD EPYC).", "VASP, r²SCAN ΔSCF core-level binding energy from a ground state and a core-hole run, 2 runs (4×4×4 k-mesh): 2.9 min (27 atoms) and 21 min (32 atoms, spin-polarised) on 16 vCPUs (AMD EPYC).", "Together these used 8.7 vCPU-hours.", "Its runs, timed or not, include those on its reference."]}}